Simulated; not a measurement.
{"reaction": "MnCp(CO)2(PH3) → MnCp(CO)(PH3) + CO", "what": "Loss of CO from dicarbonyl(cyclopentadienyl)(phosphine)manganese as a neutral molecule, in the gas", "ligands": {"Cp": "cyclopentadienyl", "CO": "carbonyl", "PH3": "phosphine"}, "about": "Each species is calculated as one uncharged molecule in vacuum, in its lowest form found, whatever its form in a real solid, liquid or vapour. Molecules are chosen to fill series, and some have never been made.", "series": ["Loss of CO from MnCp(CO)2Z (Z neutral) as a neutral molecule, in the gas"], "method": {"program": "The DFT code, in Gaussian basis sets, with all electrons and scalar relativity (X2C).", "structures": "Shapes, conformers and spins were searched with the learned potential OrbMol-v2. The lowest few of each spin were then relaxed in PBE0-D3(BJ), which also gave the harmonic vibrations. That used x2c-TZVPPall on C and H, and the energies' basis on other atoms.", "energies": "Single points on those structures, each with a search for lower electronic states, in x2c-TZVPPall (quadruple zeta from K on) with added diffuse functions, and with no counterpoise correction. Open shells are unrestricted, and so is a singlet where that lowers it. Each species has the spin that is lowest in ωB97M-V, which is the main method. ωB97M(2) is a double hybrid. Its second-order term can fail badly for a partly filled d shell, above all in the first row.", "CCSD(T)": "On restricted Hartree–Fock orbitals, in x2c-TZVPPall, plus MP2's change on going to x2c-QZVPPall with added diffuse functions. Hf to Hg instead have cc-pwCVTZ-PP and cc-pwCVQZ-PP, with core potentials. The valence is correlated, with any shells just under it, and the rest is frozen. It isn't extrapolated to a complete basis.", "thermal_terms": "An ideal gas at 1 bar, of rigid rotors with PBE0-D3(BJ)'s unscaled harmonic vibrations. The entropy of modes under about 100 cm⁻¹ is damped by Grimme's formula. Only one conformer counts, so entropies and free energies of floppy molecules are rough. All the methods share these terms, and the spin–orbit shift.", "charges_and_bond_orders": "Intrinsic charges and spin populations come from the DFT code's own form of intrinsic atomic orbitals, and bond orders are Wiberg–Mayer indices in similar orbitals.", "spin_orbit_coupling": "Only degenerate radicals' first-order lowering is counted, from their PBE0 orbitals, or for a free atom from the DFT code's built-in PBE atom."}, "check_against_measurements": "On 25 measured binding enthalpies of neutral ligands (mostly CO on transition metals, and amines and ethers on group 13), ωB97M-V is off by a mean of 13 kJ/mol (12%), and misses the marks that were set beforehand. Its changes between like molecules are 52% off, and 23 of the 27 clear ones have the right sign. The other methods' mean errors are PBE0-D3(BJ) 14% (a miss), r²SCAN-D4 17% (a miss), ωB97M(2) 27% (a miss), CCSD(T) 9.9% on 18. CCSD(T)'s leaves out 2 cases with a free Cu atom or opposed spins, withheld by a rule made after this check showed that such values can be far off.", "check_of_the_search": "Of 139 random reactions that were searched again, with 2.5 times the effort and other random starts, 0 of 263 species and 2 of 32 saddles came out over 4 kJ/mol lower. The largest fall in a barrier was 41 kJ/mol (13%). The reaction enthalpies moved by a mean of 0.1 kJ/mol (0.04%). That leaves out 1 whose repeat hadn't ended.", "doubts": ["Some of these results are doubtful; see the notes after them."], "products_less_reactants": {"enthalpy_at_298_K_kJ_per_mol": {"ωB97M-V": 168.3, "PBE0-D3(BJ)": 191.9, "r²SCAN-D4": 233.7, "ωB97M(2)": 308.8, "CCSD(T)": 216.7}, "agreement": "The 5 values agree on its sign. They span 141 kJ/mol, or 84% of ωB97M-V's.", "its_parts_kJ_per_mol": {"ωB97M-V electronic energy": 179.7, "spin–orbit shift": 0.0, "PBE0-D3(BJ) zero-point energy": -16.9, "heating to 298 K": 5.5}, "PBE0-D3(BJ)_entropy_at_298_K_J_per_mol_K": 178, "ωB97M-V_Gibbs_energy_at_1_bar_kJ_per_mol": {"298 K": 115, "500 K": 79, "700 K": 44}, "D3(BJ)_dispersion's_part_of_PBE0's_value_kJ_per_mol": 14.6}, "the_broken_bond_in_PBE0-D3(BJ)": {"ligand": "CO", "distances_Å": {"Mn–C": 1.764}, "bond_order": 1.08, "relaxed_force_constant_N_per_m": 350, "ligand's_intrinsic_charge_e": -0.18, "ligand's_Bader_charge_e": -0.31, "electronic_energy_to_part_the_unrelaxed_fragments_kJ_per_mol": 245, "their_relaxation_afterwards_kJ_per_mol": {"the rest": -37, "the ligand": -4}}, "ceilings_on_the_rate": {"method": "A rough ceiling, as no path was searched: the equilibrium constant, times the rate at which the two products would rejoin if every collision of hard spheres 5 Å across did so, and at most kT/h. A barrier to rejoining, a change of spin or the need to line up makes the real rate lower, perhaps by powers of ten. It's the forward rate alone, in the high-pressure limit, so a small molecule at a reactor's pressure can be far slower, and a surface far faster. The rates aren't checked against measurements, and an error of 10 kJ/mol changes one 8-fold at 300 °C. The methods share their entropies, whose error can be tenfold too, and isn't in the spread.", "200 °C": {"log10_of_the_rate_per_s": {"ωB97M-V": 0.6, "PBE0-D3(BJ)": -2.0, "r²SCAN-D4": -6.6, "ωB97M(2)": -14.9, "CCSD(T)": -4.7}, "spread_across_methods_in_powers_of_ten": 15.5, "in_ωB97M-V": {"set_by": "the products' parting", "ΔH_kJ_per_mol": 169, "log10_of_the_prefactor_of_exp(−ΔH/RT)_per_s": 19.2}}, "300 °C": {"log10_of_the_rate_per_s": {"ωB97M-V": 3.8, "PBE0-D3(BJ)": 1.6, "r²SCAN-D4": -2.2, "ωB97M(2)": -9.0, "CCSD(T)": -0.6}, "spread_across_methods_in_powers_of_ten": 12.8, "in_ωB97M-V": {"set_by": "the products' parting", "ΔH_kJ_per_mol": 168, "log10_of_the_prefactor_of_exp(−ΔH/RT)_per_s": 19.1}}, "400 °C": {"log10_of_the_rate_per_s": {"ωB97M-V": 6.0, "PBE0-D3(BJ)": 4.2, "r²SCAN-D4": 1.0, "ωB97M(2)": -4.9, "CCSD(T)": 2.3}, "spread_across_methods_in_powers_of_ten": 10.9, "in_ωB97M-V": {"set_by": "the products' parting", "ΔH_kJ_per_mol": 168, "log10_of_the_prefactor_of_exp(−ΔH/RT)_per_s": 19.0}}}, "species": [{"species": "MnCp(CO)2(PH3)", "name": "dicarbonyl(cyclopentadienyl)(phosphine)manganese", "formula": "C7H8MnO2P", "spin": "singlet", "spins_tried": ["singlet", "triplet", "quintet"], "starts_relaxed": {"by the learned potential": 38, "by DFT, until clearly higher": 3}, "in_PBE0-D3(BJ)": {"bonds_to_the_centre": [{"ligand": "Cp", "count": 1, "binds": "by 5 of its 5 possible donor atoms", "distances_Å": {"Mn–C": [2.115, 2.116, 2.132, 2.132, 2.134]}, "sum_of_those_bonds'_orders": 1.3, "ligand's_intrinsic_charge_e": -0.33}, {"ligand": "CO", "count": 2, "distances_Å": {"Mn–C": 1.764}, "bond_order": 1.08, "relaxed_force_constant_N_per_m": 350, "ligand's_intrinsic_charge_e": -0.18}, {"ligand": "PH3", "count": 1, "distances_Å": {"Mn–P": 2.171}, "bond_order": 0.64, "relaxed_force_constant_N_per_m": 190, "ligand's_intrinsic_charge_e": 0.22}], "angles_degrees": {"C–Mn–C": [92], "C–Mn–Cp": [124], "C–Mn–P": [91, 92], "Cp–Mn–P": [124]}, "centre's_charge_e": {"intrinsic": 0.46, "Bader": 0.82}, "dipole_moment_D": 3.38, "highest_filled_level_eV": -6.19, "orbital_gap_eV": 5.61, "zero_point_energy_kJ_per_mol": 345.7, "entropy_at_298_K_J_per_mol_K": 445, "strongest_harmonic_infrared_bands_[cm⁻¹,km/mol]": [[697, 84], [1060, 170], [2022, 1042], [2069, 908], [2409, 90]], "atoms_Å": "Mn 0.000 0.000 0.000; C -0.418 -1.874 0.931; C -1.032 -0.838 1.667; C -1.950 -0.175 0.803; C -1.898 -0.814 -0.456; C -0.950 -1.869 -0.385; H 0.323 -2.560 1.311; H -0.836 -0.588 2.698; H -2.575 0.664 1.063; H -2.472 -0.540 -1.326; H -0.689 -2.546 -1.182; C 0.337 1.536 0.800; O 0.515 2.533 1.346; C 0.086 0.737 -1.600; O 0.104 1.208 -2.650; P 2.109 -0.508 -0.071; H 2.535 -1.651 -0.791; H 3.049 0.395 -0.616; H 2.828 -0.797 1.116"}}, {"species": "MnCp(CO)(PH3)", "name": "carbonyl(cyclopentadienyl)(phosphine)manganese", "formula": "C6H8MnOP", "spin": "triplet", "⟨S²⟩_in_ωB97M-V": 2.052, "spins_tried": ["singlet", "triplet", "quintet"], "electronic_energies_of_other_low_spins_over_this_one_kJ_per_mol": {"quintet": {"ωB97M-V": 37.3, "PBE0-D3(BJ)": 32.9, "r²SCAN-D4": 77.1, "ωB97M(2)": 149.7}, "broken-symmetry singlet (a mixture of spins, with ⟨S²⟩ = 0.59 in ωB97M-V)": {"ωB97M-V": 34.2, "PBE0-D3(BJ)": 38.3, "r²SCAN-D4": 23.2, "ωB97M(2)": 8.1}}, "starts_relaxed": {"by the learned potential": 78, "by DFT, until clearly higher": 9}, "in_PBE0-D3(BJ)": {"bonds_to_the_centre": [{"ligand": "Cp", "count": 1, "binds": "by 5 of its 5 possible donor atoms", "distances_Å": {"Mn–C": [2.139, 2.14, 2.189, 2.191, 2.192]}, "sum_of_those_bonds'_orders": 1.11, "ligand's_intrinsic_charge_e": -0.51}, {"ligand": "CO", "count": 1, "distances_Å": {"Mn–C": 1.77}, "bond_order": 1.2, "relaxed_force_constant_N_per_m": 322, "ligand's_intrinsic_charge_e": -0.28}, {"ligand": "PH3", "count": 1, "distances_Å": {"Mn–P": 2.252}, "bond_order": 0.59, "relaxed_force_constant_N_per_m": 142, "ligand's_intrinsic_charge_e": 0.14}], "angles_degrees": {"C–Mn–Cp": [127], "C–Mn–P": [97], "Cp–Mn–P": [136]}, "centre's_charge_e": {"intrinsic": 0.65, "Bader": 0.84}, "centre's_intrinsic_spin_population": 2.16, "dipole_moment_D": 3.44, "highest_filled_level_eV": -5.11, "orbital_gap_eV": 3.57, "zero_point_energy_kJ_per_mol": 315.4, "entropy_at_298_K_J_per_mol_K": 425, "strongest_harmonic_infrared_bands_[cm⁻¹,km/mol]": [[815, 69], [1021, 156], [1994, 1412], [2399, 66], [2433, 96]], "atoms_Å": "Mn 0.000 0.000 0.000; C 1.738 -1.335 0.060; C 2.130 -0.093 -0.496; C 1.878 0.916 0.458; C 1.353 0.284 1.633; C 1.291 -1.103 1.384; H 1.802 -2.296 -0.427; H 2.514 0.058 -1.494; H 2.077 1.970 0.345; H 1.091 0.783 2.552; H 0.923 -1.855 2.066; C -1.044 1.399 0.296; O -1.671 2.341 0.530; P -1.457 -1.146 -1.279; H -2.716 -1.475 -0.729; H -1.193 -2.414 -1.855; H -1.942 -0.530 -2.455"}}, {"species": "CO", "name": "carbon monoxide", "formula": "CO", "smiles": "[C-]#[O+]", "spin": "singlet"}], "notes_on_the_results": {"doubts": ["ωB97M-V's reaction energy is 48 kJ/mol below CCSD(T)'s 228 (both electronic), so the main value is unsure.", "The reaction energy by ωB97M(2) lies 75 kJ/mol outside the range of ωB97M-V, PBE0-D3(BJ) and r²SCAN-D4. Either side may be wrong, as where one determinant describes a species badly."]}, "run_times": ["search over shapes, conformers and spins, with the learned potential OrbMol-v2, 3 runs (2 to 19 atoms): 11 to 190 s each on 4 vCPUs (AMD EPYC, Intel Xeon).", "PBE0-D3(BJ) relaxations and vibrations, in the DFT code, 2 runs (17 to 19 atoms): 887 to 5,031 s each on 8 vCPUs (AMD EPYC).", "single points in four functionals, with PBE0's charges and bond orders, in the DFT code, 4 runs (17 to 19 atoms): 454 to 735 s each on 8 vCPUs (AMD EPYC).", "PBE0-D3(BJ) relaxations and vibrations, in the DFT code (2 atoms): 6 s on 4 vCPUs (AMD EPYC).", "single points in four functionals, with PBE0's charges and bond orders, in the DFT code (2 atoms): 9 s on 4 vCPUs (AMD EPYC).", "CCSD(T) in a triple-zeta basis, and MP2 in a quadruple-zeta one, in the DFT code, 2 runs (17 to 19 atoms): 33 to 137 s each on one H200.", "CCSD(T) in a triple-zeta basis, and MP2 in a quadruple-zeta one, in the DFT code (2 atoms): 3 s on 4 vCPUs (AMD EPYC).", "PBE0-D3(BJ) single points of the two unrelaxed fragments, in the DFT code (17 atoms): 26 s on 8 vCPUs (AMD EPYC)."]}